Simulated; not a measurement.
{"formula": "PbHfO3", "space_group": "Pbam", "property": "relaxed structure and ground state", "method": {"name": "r²SCAN+rVV10", "program": "dft", "spin_orbit_shift_from": {"band gap": "r²SCAN+rVV10+SOC", "formation energy": "r²SCAN+rVV10+SOC"}, "in_general": "The crystal is relaxed with density functional theory in a plane-wave PAW code, using r²SCAN+rVV10, with spin. That is r²SCAN, a meta-GGA functional, with the nonlocal rVV10 term for dispersion forces. DFT starts from a learned potential's guess (PET-MAD or PET-OMat) where that lies near the starting structure, and from the starting structure too where the guess goes far. A few collinear magnetic orders are tried wherever a moment survives, and the relaxation keeps the starting symmetry unless such an order lowers it. All this is at 0 K, for perfectly ordered crystals, without zero-point energy, spin–orbit coupling or a Hubbard U.", "caveats": ["In tests, the formation energies of hafnium's oxides and nitrides differed by up to 0.07 eV per atom between programs that used the same functional."]}, "caution": "Some of these results are doubtful; see the notes after them.", "structure": {"cell": {"a": 5.837, "b": 11.704, "c": 8.156}, "sites": [["Pb", "4g", 0.2113, 0.129, 0], ["Pb", "4h", 0.2055, 0.1235, 0.5], ["Hf", "8i", 0.2427, 0.3757, 0.2503], ["O", "4e", 0, 0, 0.2946], ["O", "4f", 0, 0.5, 0.2702], ["O", "4g", 0.2036, 0.9039, 0], ["O", "4h", 0.2283, 0.8449, 0.5], ["O", "8i", 0.0285, 0.2392, 0.2203]], "relaxed_in": "r²SCAN+rVV10", "starting_structure": "a measured one from the Crystallography Open Database", "before_relaxation": {"space_group": "Pbam", "cell": {"a": 5.84, "b": 11.706, "c": 8.175}, "sites": [["Pb", "4g", 0.2072, 0.1298, 0], ["Pb", "4h", 0.2114, 0.1232, 0.5], ["Hf", "8i", 0.2421, 0.3745, 0.2545], ["O", "4e", 0, 0, 0.2932], ["O", "4f", 0, 0.5, 0.265], ["O", "4g", 0.1996, 0.9017, 0], ["O", "4h", 0.2329, 0.8439, 0.5], ["O", "8i", 0.028, 0.241, 0.219]]}}, "values": {"volume_Å3_per_atom": 13.93, "density_g_per_cm3": 10.34, "formation_energy_eV_per_atom": -2.817, "cohesive_energy_eV_per_atom": 6.48, "band_gap_eV": 3.13, "least_direct_gap_eV": 3.13, "formation_energy_with_spin_orbit_eV_per_atom": -2.751, "band_gap_with_spin_orbit_eV": 2.82, "magnetic_order": "none"}, "measured": ["Measured at an unlisted temperature: a = 5.840 Å, b = 11.706 Å and c = 8.175 Å (Philosophical Magazine, Part A 79, 847, 1999; COD 1521291). The relaxed volume is 0.3% smaller. In the measured cell, the relaxed fractional coordinates put every atom within 0.05 Å of its measured place."], "notes_on_the_results": {"notes": ["Relaxed PbHfO₃: space group Pbam, 40 atoms in the primitive cell, 13.93 Å³ per atom, 10.34 g/cm³", "Neighbours: Pb1 has 10 O (4 at 2.45 to 2.64 and 6 at 3.01 to 3.16 Å) [1 more O at 3.25 Å]. Pb2 has 8 O at 2.52 to 2.93 Å [2 more O at 3.26 to 3.33 Å]. Hf has 6 O at 2.04 to 2.16 Å [HfO₆ octahedron, angles 83 to 98°]. O1, O3 and O4 have 2 Hf at 2.07 to 2.12 Å (155 to 160° apart) and 2 Pb at 2.45 to 2.64 Å. O2 has 2 Hf at 2.04 Å (171° apart) and 2 Pb at 2.93 Å. O5 has 2 Hf at 2.04 and 2.16 Å (161° apart) and 3 Pb (1 at 2.46, 1 at 2.85 and 1 at 3.01 Å). The shortest Pb–Hf distance is 3.38 Å and Pb–Pb 3.76 Å.", "Formation energy: −2.817 eV per atom, from fcc Pb (space group Fm-3m), hcp Hf (space group P6_3/mmc) and O₂ molecules.", "Magnetism: no moments survive from a start with parallel spins.", "Band gap (r²SCAN+rVV10): 3.13 eV, direct, at Γ.", "Band gap in r²SCAN+rVV10, with spin–orbit coupling: 2.82 eV, against 3.13 eV without it. The edges weren't searched for, so the gap with it may be narrower. With it the gap is direct, or nearly so.", "In r²SCAN+rVV10 the coupling raises the formation energy by 0.066 eV per atom, to −2.751."], "on_the_method": {"caveats": ["The edges weren't searched for, so the gap with spin–orbit coupling may be narrower. With it the gap is direct, or nearly so."]}}, "run_times": {"this_calculation": ["The learned potential PET-MAD, first guess at the structure, which DFT may not use (40 atoms): 22 s on 4 vCPUs (AMD EPYC).", "r²SCAN+rVV10 single point, 2 runs (40 atoms): 35 s (80 k-points) and 96 s (16 k-points, spin-polarised) on 16 vCPUs (Intel Xeon).", "r²SCAN+rVV10 single point (40 atoms, 12 k-points): 27 s on 4 vCPUs (AMD EPYC).", "r²SCAN+rVV10 relaxation (40 atoms, 16 k-points, 7 steps): 2.1 min on 16 vCPUs (Intel Xeon).", "r²SCAN+rVV10 single point with band energies, 3 runs (40 atoms, 16 k-points): from 25 s (bands at 6 k-points) to 50 s (bands at 42 k-points) on 16 vCPUs, summing to 1.7 min.", "r²SCAN+rVV10+SOC single point with band energies (40 atoms, 12 k-points, bands at 10 k-points): 4.0 min on 16 vCPUs (AMD EPYC).", "Together these used 2.7 vCPU-hours."]}}